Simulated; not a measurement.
{"formula": "Y4Ni2Ag5", "space_group": "P2/m", "property": "orbital make-up of the electronic states", "method": {"name": "r²SCAN, with Löwdin's projections of the states", "program": "our DFT code", "known_error": "In our tests on 61 crystals, our DFT code and VASP agreed within 0.05 eV on a centre and 1 point on a share nine times in ten, but another choice of orbitals often changes a share by 10 to 60% of itself, and typically moves a centre by 0.1 eV, or by 0.3 for an early metal's d and 0.7 for a metal's p."}, "notes": ["Our DFT code projects the states on free atoms' orbitals, made orthogonal by Löwdin's method, and our own script averages over energy, so counts and shares are approximate.", "A shell's centre is the mean energy of the middle 80% of its filled states, over all its element's atoms, and its marks are the means around their 10% and 90% points. Its count includes its share of the bonds, so a formally empty shell has one too.", "Energies are from the Fermi level, and states are counted down to −12 eV, or −17 for Y 4d. A shell may have gaps between its marks, so its centre is a mean and needn't be a level. Weight in a distant band can pull a mark far out, and the centre too.", "Densities of states are of both spins, and are converged to about 5%, except beside narrow peaks and in dips. Those at the Fermi level are averaged over about 0.1 eV, so beside a steep edge they take in its tail.", "The rest of the states lies in shells that aren't named, such as most elements' outer s, or in no orbital, as between the atoms. Most metals' empty p shells aren't projected on, so their neighbours' counts and shares take in part of that weight.", "The d shell of Y is wide enough to take in part of the neighbours' states, so its weight in the filled states and at the Fermi level can be too high."], "structure": {"cell": {"a": 7.228, "b": 3.652, "c": 8.838, "beta": 95.95}, "sites": [["Y", "2m", 0.2696, 0, 0.5651], ["Y", "2m", 0.3142, 0, 0.1466], ["Ni", "2n", 0.4333, 0.5, 0.3661], ["Ag", "1b", 0, 0.5, 0], ["Ag", "2n", 0.0484, 0.5, 0.3227], ["Ag", "2n", 0.332, 0.5, 0.8561]], "relaxed_in": "r²SCAN", "starting_structure": "a calculated one from the Alexandria database"}, "values": {"filled_shells": {"Y 4d": {"electrons_per_atom": 2.2, "centre_eV": -2.21, "lower_mark_eV": -5.2, "upper_mark_eV": -0.2}, "Ni 3d": {"electrons_per_atom": 8.9, "centre_eV": -1.95, "lower_mark_eV": -2.8, "upper_mark_eV": -1.1}, "Ag 4d": {"electrons_per_atom": 9.8, "centre_eV": -5.17, "lower_mark_eV": -5.9, "upper_mark_eV": -4.3}}, "states_at_the_fermi_level_per_eV_per_atom": 0.69, "mean_states_per_eV_per_atom_in_ranges_from_the_fermi_level": {"−1.5 to 0 eV": 0.59, "−0.3 to 0 eV": 0.6, "0 to 0.3 eV": 0.72, "0 to 1.5 eV": 0.76}, "shares_at_the_fermi_level_percent": {"Y 4d": 57, "Ni 3d": 10, "Ag 4d": 3, "the rest": 30}, "states_at_the_fermi_level_per_eV_per_atom_of_its_element": {"Y 4d": 1.07, "Ni 3d": 0.37, "Ag 4d": 0.047}}, "ground_state": {"method": "r²SCAN", "program": "our DFT code", "energy_above_hull_meV_per_atom": 47, "magnetic_order": "none"}, "notes_on_the_results": {"notes": ["Within 1.5 eV of the Fermi level the density of states, per eV and atom and averaged over about 0.1 eV, is highest (1.21) at the lower end of that range. Within 1.5 eV of the Fermi level it is lowest (0.38) at −0.65 eV."]}, "run_times": {"this_property": ["Our DFT code, r²SCAN single point with density of states (11 atoms, 200 k-points, 1,296-point k-mesh for the density of states): 58 s on 16 vCPUs (AMD EPYC)."]}}